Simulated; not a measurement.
{"formula": "Rb2CeYS4", "space_group": "P2/m", "property": "refractive index and optical absorption", "method": {"name": "r²SCAN+rVV10 by independent particles, moved to HSE06's gap, without excitons, local fields, phonons or spin–orbit coupling", "program": "dft", "known_error": "We have no test on magnets, and in our tests on 54 other crystals with direct gaps over 1.2 eV, it missed the refractive index measured below the gap by 3% on average."}, "notes": ["Spin–orbit coupling, which is left out, splits a partly filled f shell, and may change the gap and this spectrum markedly.", "The onsets share the error of HSE06's gap. We have no test on such magnets, and in our tests on 44 magnetic insulators of 3d metals HSE06 missed the measured gap by 0.7 eV on average.", "Coordinates of k are in the reciprocal axes of the conventional cell.", "The remaining notes are on the crystal's structure and ground state.", "r²SCAN leaves the 4f electron of trivalent Ce at the Fermi level, which can make an insulator a metal. A partly filled 4f shell has several states in r²SCAN, and a calculation can end in one that is up to 0.1 eV per atom above the lowest.", "Beside the open 4f shell of trivalent Ce, Eu or Yb, the gap in r²SCAN+rVV10 usually opens at the 4f levels, and was 4 to 8 times too narrow in our tests on five oxides.", "r²SCAN+rVV10 can choose the wrong magnetic order, or give one to a crystal that really has none."], "caution": "Some of these results are doubtful; see the notes after them.", "values": {"refractive_index_at_long_wavelengths": 1.99, "electronic_permittivity": 3.97, "refractive_index_at_589_nm": 2.05, "refractive_index_at_589_nm_by_polarisation": {"perpendicular to the ab plane": 1.98, "along b": 2.08, "along a": 2.08}, "birefringence_at_long_wavelengths": 0.08, "birefringence_at_589_nm": 0.093, "abbe_number": 24, "onset_of_direct_absorption_at_1_per_μm_eV": 3.01, "onset_above_band_gap_eV": 0.15, "onset_of_direct_absorption_at_10_per_μm_eV": 5.44, "direct_absorption_at_589_nm_per_μm": 0, "efficiency_of_an_ideal_solar_cell_0.5_μm_thick_by_direct_absorption_percent": 3.8}, "structure": {"cell": {"a": 7.183, "b": 4.143, "c": 7.973, "beta": 107.42}, "sites": [["Rb", "1a", 0, 0, 0], ["Rb", "1e", 0.5, 0.5, 0], ["Ce", "1f", 0, 0.5, 0.5], ["Y", "1g", 0.5, 0, 0.5], ["S", "2m", 0.2418, 0, 0.698], ["S", "2n", 0.2767, 0.5, 0.3051]], "relaxed_in": "r²SCAN+rVV10", "starting_structure": "a calculated one from the Alexandria database"}, "ground_state": {"method": "r²SCAN+rVV10", "program": "dft", "energy_above_hull_meV_per_atom": 7, "magnetic_order": "ferromagnetic", "kind_of_order_is_decided_in_this_method": false}, "notes_on_the_results": {"notes": ["Every transition is moved up by 2.17 eV, which makes the least direct gap 2.87 eV, as in HSE06. That is also its band gap.", "The transition across r²SCAN+rVV10's least direct gap, at the zone-boundary point k = (0.5, 0.5, −0.5), is weak: its Kane energy 2|p|²/m is 0.03 eV, as a mean over polarisations. The first transition at that point whose mean Kane energy is 1 eV or more lies 2.35 eV higher.", "Some polarisation reaches 1 per μm at 2.93 eV, but from 4.52 to 5.14 eV none does, and only at 5.28 eV do they all. The first polarisation lies along b and the last at 14° from c, 90° apart. In between, the strongest absorption falls back to 0.42 per μm, at 4.66 eV.", "Up to 10 eV, the mean ε₂, smoothed by 0.1 eV, has peaks of 0.24 at 3.2 eV, 5.5 at 6.3 eV and 6.9 at 8.9 eV.", "Sunlight (AM1.5G) offers 2.6 mA/cm² above the band gap of 2.87 eV, of which a film 500 nm thick on a mirror, with no reflection at its front, absorbs 1.6. With only the radiative loss of a perfect absorber with that gap, a film's efficiency would be 3.8%. That is as uncertain as the absorption near the edge.", "The shift exceeds the gap that it corrects, so the strength of the absorption near the edge is uncertain. Where that absorption is strong, the index is uncertain too, even at long wavelengths. In a magnet one shift for all transitions is crude, and those within an ion's own shell, which colour many such crystals, are missing. r²SCAN+rVV10 misplaces the f levels of Ce, so the transitions from or to them are unreliable.", "A weaker band lies below the main absorption, and the onset at 1 per μm may be either's.", "The remaining notes are on the crystal's structure and ground state.", "The magnetic order is undecided, since the lowest states are too close to rank with confidence.", "The gap depends on the order: in r²SCAN+rVV10 and on the same k-points, another state, with opposed spins and no net moment, has a gap that is 0.08 eV wider."]}, "run_times": {"this_property": ["HSE06 single point with band energies (8 atoms, 45 k-points, bands at 7 k-points, spin-polarised): 3.5 min on 16 vCPUs (AMD EPYC).", "r²SCAN+rVV10 single point with independent-particle optics, 2 runs (8 atoms, 210 k-points, spin-polarised): 45 s (1 k-point for the optics, 30 empty bands) and 3.2 min (58 empty bands, k·p interpolation between the k-points) on 16 vCPUs (AMD EPYC).", "Together these used 2.0 vCPU-hours."]}}